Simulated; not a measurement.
{"formula": "Cu2GaAlSe2S2", "space_group": "C2", "property": "point defect", "of": {"defect": "N on S's site"}, "method": {"name": "r²SCAN supercell at one k-point, searched from several starting structures in PBEsol, corrected for its size, and set against HSE06's band edges", "program": "VASP 6.6.1, with our DFT code for the band edges and the permittivity, and pydefect 0.10.1 for the correction", "known_error": "Twenty-four acceptors' levels were 0.26 eV from measured ones on average, and mostly too deep, and localised holes were up to 0.8 eV too deep; formation energies were 0.5 eV off for Schottky and Frenkel pairs, nearly all in halides, and a like calculation of neutral oxygen vacancies was 0.8 eV off."}, "notes": ["Charges from +1 to −1 were calculated, in a supercell of 48 atoms whose images lie 10.2 Å apart. There, at one mean-value k-point, away from Γ, VASP relaxed ten defect structures with PBEsol, and then, with r²SCAN, the best at each charge that the defect held. A relaxation stops, often at its first step in the second functional, once it is predicted to gain under 4 meV more in the first or 8 meV in the second, and that gain is counted. One that runs out of steps may have up to 50 meV left. The size correction (after Kumagai and Oba) uses a static permittivity of 9.2 to 9.9 by axis.", "N₂ is taken as no richer than at 1000 K and 1 bar, and all else is at 0 K.", "Only the nearest neighbours are listed, so longer bonds may be left out.", "The remaining notes are on the crystal's structure and ground state.", "r²SCAN puts Cu's and Ag's filled d levels too high, so such a compound's gap is typically 0.6 to 1.1 eV too narrow, and can close."], "caution": "Some of these results are doubtful; see the notes after them.", "values": {"host_band_gap_eV": 2.17, "stable_charges": [0, -1], "further_charges_may_be_stable": true, "transition_levels": [{"charges": "0/-1", "above_valence_band_eV": 0.46, "below_conduction_band_eV": 1.71, "kind": "hole localised at the defect"}], "formation_energy_with_fermi_level_at_valence_band_top_eV": {"0": 2.38, "-1": 2.85}, "formation_energy_with_fermi_level_in_mid_gap_eV": 1.76, "growth_for_these_energies": {"favours_the_defect": "most", "chemical_potentials_from_elements_at_0_K_eV": {"N": -1.03, "S": -0.83}, "in_equilibrium_with": ["the phases into which the crystal would decompose, in its place", "elemental Cu", "N₂ gas at 1000 K and 1 bar", "solid CuAlS₂ from the Materials Project", "solid AlN from the Materials Project"]}, "unpaired_electrons": {"0": 1, "-1": 0}, "capture_of_a_carrier": {"charge_before": 0, "captures": "electron", "zero_phonon_line_eV": 1.71, "relaxation_energy_eV": 0.12, "mean_phonon_energy_meV": null, "huang_rhys_factor": null, "classical_barrier_to_nonradiative_capture_eV": null, "emission_peak_if_radiative_eV": 1.58, "emission_width_at_300_K_eV": 0.19}}, "structure": {"cell": {"a": 7.705, "b": 10.788, "c": 5.462, "beta": 135.1}, "sites": [["Cu", "2a", 0, 0, 0], ["Cu", "2b", 0, 0.2795, 0.5], ["Ga", "2a", 0, 0.5131, 0], ["Al", "2b", 0, 0.7711, 0.5], ["Se", "4c", 0.2442, 0.1417, 0.9971], ["S", "4c", 0.249, 0.8897, 0.5072]], "relaxed_in": "r²SCAN", "starting_structure": "a calculated one from the Materials Project"}, "ground_state": {"method": "r²SCAN", "program": "our DFT code", "energy_above_hull_meV_per_atom": 30, "magnetic_order": "none"}, "notes_on_the_results": {"notes": ["Aligned by the mean electrostatic potential, HSE06's valence-band top lies 0.70 eV below r²SCAN's, and its conduction-band bottom 0.13 eV above r²SCAN's, whose gap is 1.34 eV with the supercell's settings. Unless it is said below, a deep level stays put while those edges move, so its depth changes by that edge's shift.", "At the level (0/−1) the hole is localised on and around one Cu (one with 1 N, 1 S and 2 Se neighbours). Its energy is taken from the orbital that it empties, in the distorted cell with that orbital filled, since r²SCAN would spread it out, and moves with the valence-band top from r²SCAN to HSE06. It isn't known whether the defect can turn positive, since no starting structure put a second hole into the first one's distortion.", "At a charge of −1, it has 1 Al at 1.83 Å, 1 Ga at 1.90 Å and 2 Cu at 1.98 Å, where S had 1 Al at 2.28 Å, 2 Cu at 2.29 Å and 1 Ga at 2.32 Å. At a charge of 0 the defect has the localised hole. 35% of its orbital is on one Cu, with 32% on another Cu and 8% on one N nearby. The first Cu's bond to N, of 1.98 Å, shortens by 0.02 Å, its bond to S, of 2.40 Å, lengthens by 0.02 Å, and its 2 bonds to Se, of 2.55 to 2.60 Å, change by between −0.01 and +0.07 Å.", "These energies put the crystal 30 meV per atom above its competing phases of other formulas, which is within the functional's error, so it is taken as level with them, which narrows the chemical potentials' range or fixes them.", "At a charge of 0 the defect can capture an electron from the conduction-band bottom, which frees 1.71 eV. The atoms then move, by 1.4 amu^½ Å in mass-weighted distance, and give 0.12 eV to phonons, so the emission peaks at 1.58 eV. Of that relaxation, 0.06 eV is the correction for the cell's size, mostly for the ions' polarisation beyond it. The motion and its forces are only those within the cell. They relax too little within the cell for the phonons' energy to be told from noise, but by a classical estimate the band is 0.19 eV wide at half its height at 300 K. As it came, that energy is 43 meV, for a Huang–Rhys factor of 2.9, which is only for information. The two states' parabolas cross 5.0 eV up, which is the classical barrier to capture without light. Any error in HSE06's gap passes into these energies. With so little relaxation the barrier can't be told from noise either. In our tests in GaN, this method's emission peaks were 0.15 to 0.9 eV too low.", "With the Fermi level at the valence-band top, the formation energy is 3.99 eV at a charge of +1. By these runs that charge is never stable, and in a larger cell the defect may not keep it."]}, "run_times": {"this_property": ["Our DFT code, r²SCAN single point (8 atoms, 75 k-points): 11 s on 4 vCPUs (Intel Xeon 6975P-C).", "Our DFT code, HSE06 single point with band energies (8 atoms, 112 k-points, bands at 3 k-points): 2.0 min on 16 vCPUs (AMD EPYC).", "Our DFT code, r²SCAN single point with band energies (8 atoms, 128 k-points, bands at 4 k-points): 14 s on 4 vCPUs (AMD EPYC).", "Our DFT code, r²SCAN DFPT Γ-point phonons, permittivity and Born charges with their ground state (8 atoms, 128 k-points, further k-points of its own for the field's response): 93 s on 16 vCPUs (AMD EPYC).", "pydefect, finite-size charge corrections, 15 runs: 2 to 3 s each on 4 vCPUs (AMD EPYC), summing to 41 s.", "Its runs, timed or not, include those on the perfect crystal, and any on an element, but not those behind its hull of competing phases."]}}